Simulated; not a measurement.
{"formula": "SiC", "crystal": "3C-SiC", "space_group": "F-43m", "property": "how much a point defect lowers the lattice thermal conductivity", "of": {"defect": "Nb on C's site", "site": "4c (0.25, 0.25, 0.25)", "charge": 1, "unpaired_electrons": 0, "guest's_distance_from_that_site_in_r²SCAN_Å": 0.96, "masses_amu": {"Nb": 92.9, "C": 12.0}, "1e20_per_cm3_as_percent_of_the_atoms": 0.1}, "series": ["Defects on C's site in 3C-SiC, at a charge of +1, as scatterers of heat", "Nb on C's site in 3C-SiC, at each charge, as a scatterer of heat", "Nb on C's site in different crystals, at a charge of +1, as a scatterer of heat"], "method": {"programs": "VASP 6.6.1 for the forces, phono3py 4.13 for three-phonon scattering and the Boltzmann equation, FourPhonon 1.3 for four-phonon scattering, and our own scripts for the sum over the three lowest branches, isotope scattering (by Tamura's formula), relaxations, force constants and T-matrix", "steps": ["The defect's spin and starting structure were taken from a separate search of ours in VASP, among several structures. By that search's energies in r²SCAN, set against HSE06's band edges, this is its stable charge for Fermi levels from 0.86 to 2.19 eV above the valence-band top, in a gap of 2.23 eV.", "It was relaxed in r²SCAN in supercells of 64 and 216 sites, and from r²SCAN's structure in HSE06 and in PBEsol in 64, each at that method's own lattice constants, in a uniform background charge. Since one k-point can distort a defect in the small supercell, r²SCAN relaxed it there with 4 symmetric ones, and the force that one alone then leaves was taken out of the other two methods' relaxations. Its distances and stretching constants are given for the large supercell in r²SCAN, and for the small one in the other two.", "In each of those, force constants were calculated for the guest and its first neighbours, and for any far-moved or spin-bearing atoms and their neighbours, by moves of ±0.02 Å, with symmetry used for equivalent atoms. In r²SCAN's small supercell that was done for the nearest 20 atoms, out to about the second neighbours, and every method takes the outer ones' part from there. HSE06 and PBEsol take the change from the small supercell to the large one from r²SCAN. Further out, to about 8 Å, the change in the force constants comes from the defect's strain and the pure crystal's third-order constants.", "Each phonon's rate of scattering is the T-matrix's, which holds to all orders for one defect in an endless crystal (after Mingo and others, 2010). It's averaged over the defect's orientations, multiplied by the concentration, and added to the phonon's other rates. A rate that is given for a frequency is a weighted mean over the phonons within about 12% of it, each scaled to it as the fourth power (or within about 20% and as the square, for the pure crystal's). So near a sharp resonance it can be far from the rate at that very frequency. Mass and bonds interfere, so their separate parts don't add up to the whole. A resonance here is a frequency at which one scattering channel's phase shift rises through an odd multiple of π/2, where that channel scatters as strongly as it can. It may be sharp or very broad, and is counted only if the shift goes on by at least 0.1π before it falls back. The shifts are found with the crystal's spectrum smoothed over about 0.2% of its highest frequency, so a resonance that needs a sharper feature of that spectrum, such as a flat band's edge, isn't counted. In 200 tests on coarser grids of frequencies and wavevectors, 96% gave the same result within 3%. In the others the lowest resonance moved by up to 60%, or was found on only one grid.", "The pure crystal was relaxed in each method, at 0 K and with no thermal expansion. HSE06's was relaxed in r²SCAN with the hybrid's change in the forces and stress added, as found in a supercell of 64 atoms.", "Its harmonic force constants come from moving each atom by ±0.02 Å, in r²SCAN in a supercell of 216 atoms. HSE06's and PBEsol's are those, plus the method's own difference from r²SCAN in 64 atoms. Each supercell has one k-point, away from Γ, and a cutoff of 420 eV. The dipoles' long-range part has VASP's Born charges in PBEsol, and the electronic permittivity in r²SCAN from our DFT code. It's multiplied by 1.02 in HSE06 and 0.92 in PBEsol, as fitted to their distant force constants.", "Its third- and fourth-order constants were fitted to the forces in small, randomly shaken supercells, in r²SCAN and in PBEsol. HSE06 has no fit of its own. It takes r²SCAN's, with the third order multiplied by 1.02, the ratio of the two methods' cubic forces in one shaken supercell.", "The conductivity is the lattice's alone, with three-phonon, four-phonon and natural isotope scattering, and is a mean over directions unless one is named. Relaxation times were summed over a mesh of 29,791 wavevectors, except in the three lowest branches, which our own script summed over 6,000 distinct ones that crowd towards Γ. There the three- and four-phonon rates are interpolated, with the three-phonon ones near Γ calculated on meshes two and four times as fine. For longer waves than were calculated, both are taken to fall as the square of the frequency. What the full solution of the Boltzmann equation adds to the relaxation times' result was taken from a mesh of 9,261 wavevectors, and the tunnelling between branches was added."], "known_error": "This method missed our pass mark against measurements at 300 K. For 11 impurities that give few free carriers, r²SCAN's added thermal resistivity is typically off by a factor of 1.6, either way, where the mark was 1.5. The worst three are off by 2.5 to 3, and the conductivity itself typically by 22%. Of 21 pairs of their samples that differ clearly, 15 are in the right order. A twelfth impurity gave no result. It's much worse for dopants that give free carriers. For five in Si, 3C-SiC and GaN, the measured added resistivity is typically four times r²SCAN's, and can be far more, probably because the carriers' own scattering is left out. So these values aren't those of a crystal with that many free carriers. The change in the force constants is cut off beyond the nearest atoms, in every method alike. Against r²SCAN's own forces for a frozen sound wave, on ten dopants, that put the bonds' part of the scattering off by about 10% in the middle of the acoustic band, and by a typical factor of 1.5 (2.7 at worst) at the lowest frequencies tested, either way. Against published calculations of 12 defects, r²SCAN's added resistivity is within 40% for nine. For three shallow dopants it's about two to four times smaller than theirs, which we haven't explained."}, "results": {"r²SCAN": {"mean_conductivity_at_300_K_without_free_carriers_W_per_m_K": {"pure": 477, "1e17 per cm³": 472, "1e18 per cm³": 437, "1e19 per cm³": 316, "1e20 per cm³": 142, "1e21 per cm³": 41.0}, "defects_per_cm3_that_lower_it_by": {"a tenth": 1.3e+18, "half": 2.7e+19}, "with_1e20_defects_per_cm3": {"fall_at_300_K_percent": 70, "added_thermal_resistivity_at_300_K_m_K_per_kW": 5.0, "conductivity_at_300_K_with_part_of_the_scattering_W_per_m_K": {"the change of mass alone": 191, "the change of the bonds alone": 198}, "other_conductivities_W_per_m_K": {"at 200 K": {"pure": 921, "with_defects": 190}, "at 400 K": {"pure": 317, "with_defects": 117}, "at 600 K": {"pure": 190, "with_defects": 88.4}, "with boundaries that limit free paths to 20 nm, at 300 K": {"pure": 37.9, "with_defects": 25.6}, "with boundaries that limit free paths to 100 nm, at 300 K": {"pure": 115, "with_defects": 47.6}, "with boundaries that limit free paths to 1000 nm, at 300 K": {"pure": 282, "with_defects": 70.3}}, "below_which_half_of_the_heat_is_carried_by_relaxation_times_at_300_K": {"frequency_THz": {"pure": 5.7}, "free_path_nm": {"pure": 470}}, "mean_scattering_rates_of_phonons_at_300_K_per_ns": {"2 THz": {"by_the_defects": 1.3, "by_their_mass_alone": 0.66, "by_their_bonds_alone": 0.34, "in_the_pure_crystal": 1.9}, "3 THz": {"by_the_defects": 17, "by_their_mass_alone": 4.8, "by_their_bonds_alone": 2.2, "in_the_pure_crystal": 9.2}, "4 THz": {"by_the_defects": 490, "by_their_mass_alone": 28, "by_their_bonds_alone": 11, "in_the_pure_crystal": 8.1}, "6 THz": {"by_the_defects": 160, "by_their_mass_alone": 350, "by_their_bonds_alone": 240, "in_the_pure_crystal": 25}, "8 THz": {"by_the_defects": 210, "by_their_mass_alone": 98, "by_their_bonds_alone": 190, "in_the_pure_crystal": 28}, "12 THz": {"by_the_defects": 160, "by_their_mass_alone": 68, "by_their_bonds_alone": 140, "in_the_pure_crystal": 100}}}, "lowest_resonance": {"frequency_THz": 4.1}, "the_guest's_neighbours": [{"to": "3 Si", "distance_Å": 2.29, "stretching_constant_eV_per_Å2": 17.8}, {"to": "3 C", "distance_Å": 2.38, "stretching_constant_eV_per_Å2": 5.3}, {"to": "1 Si", "distance_Å": 2.7, "stretching_constant_eV_per_Å2": 5.1}], "C's_neighbours_in_the_pure_crystal": [{"to": "4 Si", "distance_Å": 1.89, "stretching_constant_eV_per_Å2": 10.0}], "principal_stiffnesses_against_moving_that_atom_alone_eV_per_Å2": {"Nb": [16.6, 33.7, 33.7], "C in the pure crystal": [25.4, 25.4, 25.4]}}, "HSE06": {"mean_conductivity_at_300_K_without_free_carriers_W_per_m_K": {"pure": 517, "1e17 per cm³": 511, "1e18 per cm³": 471, "1e19 per cm³": 334, "1e20 per cm³": 146, "1e21 per cm³": 42.1}, "defects_per_cm3_that_lower_it_by": {"a tenth": 1.2e+18, "half": 2.4e+19}, "with_1e20_defects_per_cm3": {"fall_at_300_K_percent": 72, "added_thermal_resistivity_at_300_K_m_K_per_kW": 4.9, "conductivity_at_300_K_with_part_of_the_scattering_W_per_m_K": {"the change of mass alone": 199, "the change of the bonds alone": 206}, "other_conductivities_W_per_m_K": {"at 200 K": {"pure": 986, "with_defects": 194}, "at 400 K": {"pure": 344, "with_defects": 121}, "at 600 K": {"pure": 207, "with_defects": 91.9}, "with boundaries that limit free paths to 20 nm, at 300 K": {"pure": 39.1, "with_defects": 26.2}, "with boundaries that limit free paths to 100 nm, at 300 K": {"pure": 121, "with_defects": 48.9}, "with boundaries that limit free paths to 1000 nm, at 300 K": {"pure": 305, "with_defects": 72.5}}, "below_which_half_of_the_heat_is_carried_by_relaxation_times_at_300_K": {"frequency_THz": {"pure": 5.8}, "free_path_nm": {"pure": 510}}, "mean_scattering_rates_of_phonons_at_300_K_per_ns": {"2 THz": {"by_the_defects": 1.3, "by_their_mass_alone": 0.67, "by_their_bonds_alone": 0.35, "in_the_pure_crystal": 1.9}, "3 THz": {"by_the_defects": 16, "by_their_mass_alone": 4.8, "by_their_bonds_alone": 2.2, "in_the_pure_crystal": 8.5}, "4 THz": {"by_the_defects": 420, "by_their_mass_alone": 28, "by_their_bonds_alone": 11, "in_the_pure_crystal": 7.4}, "6 THz": {"by_the_defects": 170, "by_their_mass_alone": 340, "by_their_bonds_alone": 250, "in_the_pure_crystal": 22}, "8 THz": {"by_the_defects": 210, "by_their_mass_alone": 98, "by_their_bonds_alone": 200, "in_the_pure_crystal": 28}, "12 THz": {"by_the_defects": 160, "by_their_mass_alone": 66, "by_their_bonds_alone": 140, "in_the_pure_crystal": 91}}}, "lowest_resonance": {"frequency_THz": 4.2}, "the_guest's_neighbours": [{"to": "3 Si", "distance_Å": 2.28, "stretching_constant_eV_per_Å2": 18.3}, {"to": "3 C", "distance_Å": 2.36, "stretching_constant_eV_per_Å2": 5.8}, {"to": "1 Si", "distance_Å": 2.7, "stretching_constant_eV_per_Å2": 5.2}], "C's_neighbours_in_the_pure_crystal": [{"to": "4 Si", "distance_Å": 1.88, "stretching_constant_eV_per_Å2": 10.5}], "principal_stiffnesses_against_moving_that_atom_alone_eV_per_Å2": {"Nb": [16.7, 34.2, 34.2], "C in the pure crystal": [26.1, 26.1, 26.1]}}, "PBEsol": {"mean_conductivity_at_300_K_without_free_carriers_W_per_m_K": {"pure": 463, "1e17 per cm³": 457, "1e18 per cm³": 421, "1e19 per cm³": 301, "1e20 per cm³": 131, "1e21 per cm³": 38.0}, "defects_per_cm3_that_lower_it_by": {"a tenth": 1.2e+18, "half": 2.5e+19}, "with_1e20_defects_per_cm3": {"fall_at_300_K_percent": 72, "added_thermal_resistivity_at_300_K_m_K_per_kW": 5.5, "conductivity_at_300_K_with_part_of_the_scattering_W_per_m_K": {"the change of mass alone": 181, "the change of the bonds alone": 179}, "other_conductivities_W_per_m_K": {"at 200 K": {"pure": 892, "with_defects": 175}, "at 400 K": {"pure": 306, "with_defects": 107}, "at 600 K": {"pure": 182, "with_defects": 81.3}, "with boundaries that limit free paths to 20 nm, at 300 K": {"pure": 37.5, "with_defects": 25.2}, "with boundaries that limit free paths to 100 nm, at 300 K": {"pure": 113, "with_defects": 46.7}, "with boundaries that limit free paths to 1000 nm, at 300 K": {"pure": 279, "with_defects": 68.1}}, "below_which_half_of_the_heat_is_carried_by_relaxation_times_at_300_K": {"frequency_THz": {"pure": 5.5}, "free_path_nm": {"pure": 510}}, "mean_scattering_rates_of_phonons_at_300_K_per_ns": {"2 THz": {"by_the_defects": 1.8, "by_their_mass_alone": 0.78, "by_their_bonds_alone": 0.45, "in_the_pure_crystal": 2.6}, "3 THz": {"by_the_defects": 33, "by_their_mass_alone": 5.9, "by_their_bonds_alone": 3.2, "in_the_pure_crystal": 8.7}, "4 THz": {"by_the_defects": 490, "by_their_mass_alone": 38, "by_their_bonds_alone": 22, "in_the_pure_crystal": 7.2}, "6 THz": {"by_the_defects": 120, "by_their_mass_alone": 290, "by_their_bonds_alone": 160, "in_the_pure_crystal": 25}, "8 THz": {"by_the_defects": 200, "by_their_mass_alone": 83, "by_their_bonds_alone": 180, "in_the_pure_crystal": 32}, "12 THz": {"by_the_defects": 170, "by_their_mass_alone": 78, "by_their_bonds_alone": 140, "in_the_pure_crystal": 100}}}, "lowest_resonance": {"frequency_THz": 3.8}, "the_guest's_neighbours": [{"to": "3 Si", "distance_Å": 2.3, "stretching_constant_eV_per_Å2": 16.4}, {"to": "3 C", "distance_Å": 2.34, "stretching_constant_eV_per_Å2": 5.7}, {"to": "1 Si", "distance_Å": 2.72, "stretching_constant_eV_per_Å2": 4.3}], "C's_neighbours_in_the_pure_crystal": [{"to": "4 Si", "distance_Å": 1.89, "stretching_constant_eV_per_Å2": 10.1}], "principal_stiffnesses_against_moving_that_atom_alone_eV_per_Å2": {"Nb": [14.1, 31.9, 31.9], "C in the pure crystal": [24.3, 24.3, 24.3]}}}, "agreement": "At 300 K, 1e20 of these defects per cm³ lower the mean conductivity by 70% in r²SCAN, 72% in HSE06 and 72% in PBEsol. So the methods agree closely on the added resistivity, whose largest value is 1.12 times the smallest. Beside that of the C that it replaces, the guest's mean stiffness is 11% higher in r²SCAN, 9% higher in HSE06 and 7% higher in PBEsol. In every method the changes of mass and of the bonds scatter about equally. The lowest resonance is at 4.1 THz in r²SCAN, 4.2 THz in HSE06 and 3.8 THz in PBEsol.", "structure": {"host": {"cell_in_Å": {"r²SCAN": {"a": 4.354}, "HSE06": {"a": 4.344}, "PBEsol": {"a": 4.358}}, "sites_in_r²SCAN": [["Si", "4a", 0.0, 0.0, 0.0], ["C", "4c", 0.25, 0.25, 0.25]], "starting_structure": "a measured one from the Crystallography Open Database"}, "the_guest's_place_in_r²SCAN_as_fractions_of_the_cell": [0.377, 0.123, 0.123], "nearby_atoms_in_r²SCAN_in_Å_from_the_guest_with_x_along_a_and_y_in_the_plane_of_a_and_b": [["Nb", 0.0, 0.0, 0.0], ["Si", -2.04, -0.73, -0.73], ["Si", 0.73, 2.04, -0.73], ["Si", 0.73, -0.73, 2.04], ["C", 1.63, -1.63, 0.57], ["C", -0.57, -1.63, -1.63], ["C", 1.63, 0.57, -1.63], ["Si", -1.56, 1.56, 1.56], ["Si", 0.52, -2.76, -0.52], ["Si", 2.76, -0.52, -0.52], ["Si", 0.52, -0.52, -2.76], ["C", 1.72, 2.83, 0.59], ["C", -2.83, -1.72, 0.59], ["C", -2.83, 0.59, -1.72], ["C", -0.59, 2.83, -1.72], ["C", 1.72, 0.59, 2.83], ["C", -0.59, -1.72, 2.83]]}, "notes": {"on all the methods": ["These values are for this defect alone, spread at random, with no clusters or precipitates. The higher concentrations may be far more than the crystal can dissolve.", "A charged defect comes with free carriers or with other defects that balance its charge, and their own scattering is left out, as is any heat that carriers conduct. For a shallow dopant, the free carriers can scatter more than the dopant does.", "The charge's pull on the ions is included only within the supercell. In 16 tests in r²SCAN, carrying it on to 11 Å by Coulomb's law typically raised the added resistivity by about 10% (from −4 to +21%), so it's probably a little low here, unless other charges screen that pull. The rates at the lowest frequencies typically rose by half, and at most nearly threefold, while some others fell. In 56 more tests it moved the lowest resonance by over 10% in about a tenth, and at most by a factor of two.", "In r²SCAN the guest has moved 1.0 Å off the site of the C that it replaces, so it isn't a plain substitution.", "Spin–orbit coupling is left out.", "In r²SCAN, the added resistivity at 1e20 per cm³ changes by 7.5% without the finest mesh of wavevectors, by relaxation times, and by 0.37% if the second neighbours' own force constants come from the strain alone.", "In the small supercell, one k-point leaves a force of up to 0.28 eV/Å in r²SCAN on the structure that was relaxed with several. So the defect feels its periodic images strongly there, and the other methods' differences from r²SCAN are less sure.", "The pure crystal's own force constants and scattering rates were calculated once beforehand, in 93 core-hours, which the runs below leave out.", "VASP prints its BRMIX warning once in a charged cell's first, rough run, since that starts from neutral atoms' density. That one is harmless."], "on r²SCAN": ["Left free, it lost some of the symmetry of r²SCAN's structure in the small supercell, but gained under 1 meV by that. The single k-point lacks that symmetry too and is the likely cause, so it was relaxed again with the symmetry held, and that is the structure used."]}, "run_times": ["r²SCAN relaxation in VASP, 3 runs (64 to 216 atoms): 229 to 709 s each on 32 vCPUs (AMD EPYC).", "r²SCAN relaxation in VASP (64 atoms): 41 s on 16 vCPUs (AMD EPYC).", "r²SCAN force constants in VASP (64 atoms): 942 s on 16 vCPUs (AMD EPYC).", "the change in the force constants, and the supercell's stability, 4 runs: 1 to 2 s each on 4 vCPUs (AMD EPYC).", "r²SCAN force constants in VASP, 5 runs (216 atoms): 607 to 1,016 s each on 32 vCPUs (AMD EPYC, Intel Xeon).", "the T-matrix, and the Boltzmann equation in phono3py, 3 runs: 327 to 466 s each on 16 vCPUs (AMD EPYC, Intel Xeon).", "the scattering's phase shifts, for any resonances, 3 runs: 79 to 107 s each on 16 vCPUs (AMD EPYC).", "HSE06 relaxation in VASP (64 atoms): 171 s on 16 vCPUs (Intel Xeon).", "HSE06 force constants in VASP (64 atoms): 1,447 s on 16 vCPUs (AMD EPYC).", "PBEsol relaxation in VASP (64 atoms): 70 s on 16 vCPUs (AMD EPYC).", "PBEsol force constants in VASP (64 atoms): 387 s on 16 vCPUs (AMD EPYC)."]}